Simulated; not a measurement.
{"reaction": "[Ce(H₂O)₉]⁴⁺ + C₁₀H₁₂N₂O₈⁴⁻ ⇌ [Ce(C₁₀H₁₂N₂O₈)(H₂O)₂] + 7 H₂O", "what": "Binding of C₁₀H₁₂N₂O₈⁴⁻, to give Ce(IV) with 1 × ethylenediaminetetraacetate, at a net charge of 0", "ligand": {"name": "ethylenediaminetetraacetate", "as_a_neutral_molecule": "C₁₀H₁₆N₂O₈", "SMILES_without_its_movable_protons,_and_with_its_donors_numbered": "[O-:3]C(=[O:7])C[N:1](CC([O-:4])=[O:8])CC[N:2](CC([O-:5])=[O:9])CC([O-:6])=[O:10]"}, "about": "An equilibrium in water at 25 °C and infinite dilution, of the sort that decides what wet etches, cleans and polishes dissolve and keep in solution. A complex here has one central atom, and is given in its lowest form found, with whatever number of bound waters that has. Ions and ligands are crossed to fill series, so many of these species would really precipitate, polymerise or react further, or form too slowly to be seen, and none of that is considered.", "series": ["Binding of C₁₀H₁₂N₂O₈⁴⁻, to give M(IV) with 1 × ethylenediaminetetraacetate, at a net charge of 0", "Binding of L, with a charge of −4, to give Ce(IV) with 1 × L, at a net charge of 0", "Binding of C₁₀H₁₂N₂O₈⁴⁻, to give Ce(IV) with n × ethylenediaminetetraacetate, at a net charge of +4 − 4n"], "method": {"solvent": "There are two models of the water, both inside a continuum. The fuller one gives each solute 12 explicit outer waters, beyond any that are bound to its centre. The other has no outer waters. The continuum has no hydrogen bonds, and hydrates small or highly charged ions too weakly, so without outer waters a reaction that neutralises charge is often too favourable by many powers of ten.", "structures": "The learned potential OrbMol-v2, with a cheap continuum and corrections from DFT, searched the number of bound waters, the donors, the protons' places, the shape and the conformation. The lowest forms were then relaxed in B3LYP-D4 by PySCF, in C-PCM water with SMD's radii, with def2-SVP on H to F, def2-TZVP on heavier atoms (less the main groups' f functions), and diffuse functions on N, chalcogens and halogens. They were ranked by their free energy in ωB97M-V, the main method, less 8 kJ/mol for each bound water, which is our estimate of its gain from outer waters. The lowest was given outer waters, as were any close second and any likely form with one or two more bound waters, which may last only among outer ones. The lowest of those was then taken, by that method and the potential's vibrations, or by DFT's own where those were in doubt. It's used in every method. The model with no outer waters uses the form from which that cluster was begun, which needn't be its own lowest. Except under its clusters, a species is described below as it is with no outer waters.", "outer_waters": "The learned potential searched about 250 arrangements of the outer waters on that form, and B3LYP-D4 relaxed the whole of the likeliest cluster in which the solute keeps its protons and ligands. Its vibrations are from one-sided differences of DFT's forces, less the potential's estimate of their anharmonic error. A solute X has the chemical potential of X(H₂O)₁₂, less that of (H₂O)₁₂ at a twelfth of the liquid's concentration. One minimum so stands for the liquid's many arrangements. Bound waters may come off as it relaxes, which leaves more than 12 outer ones, and those further ones are subtracted at water's own chemical potential. The solute's conformation isn't searched again among the waters, so it may keep an inner hydrogen bond that they would really open. A free ligand, or an ion with only water's ligands, usually has the mean of two or three independent searches. Any CCSD(T) value with outer waters is ωB97M-V's, plus what CCSD(T) changes in the reaction without them, in which each proton is for this counted as H₃O⁺ less H₂O. There is none if a species has another form among the waters.", "free_energies": "All methods share the terms for nuclear motion: a rigid rotor with B3LYP-D4's unscaled harmonic vibrations, from differences of its forces, with Grimme's free-rotor entropy for modes under about 100 cm⁻¹. Small imaginary wavenumbers, which waters' nearly free turns often give, count as real. The terms include the spin's multiplicity and the symmetry number, which for a complex and its clusters is that of its donors on the nearest ideal polyhedron, halved if it's chiral and its ligand isn't. A linear complex has the whole molecule's, if that is larger. Other forms, conformers and orbital degeneracy aren't counted. Solutes are at 1 mol/L, and water is the pure liquid.", "stand_ins": "So it searched again, with a closed-shell element standing in for the centre, for the outer waters of [Ce(H₂O)₉]⁴⁺, and for the forms and outer waters of [Ce(C₁₀H₁₂N₂O₈)(H₂O)₂]. DFT relaxed both results with the real element, and the second was taken if it was clearly lower or a new form.", "energies": "Final energies are single points by PySCF, in the def2-TZVPD basis with density fitting, in SMD's continuum of water at 25 °C, with SMD18's radii for Br and I and at least 2 Å for each metal. Elements past Kr have def2's scalar-relativistic core potentials, and there is no other relativity, no spin–orbit coupling and no counterpoise correction. The second continuum is C-PCM, with 1.2 times the van der Waals radii (1.32 Å for H, and at least 2.4 Å for metals) and no surface tensions. The values in a vacuum are on the same structures. There most ions with two or more negative charges don't bind their last electrons, which only the basis holds in. Ce has def2-TZVP, with no diffuse functions.", "water": "With outer waters, a water molecule's chemical potential is the step from (H₂O)₁₂ to (H₂O)₁₃, by the means of about 16 searches of each. Without them, it's that of one molecule in the continuum, at 55.34 mol/L.", "properties": "Charges, spins and Wiberg's bond orders are of ωB97M-V's orbitals in SMD, in intrinsic atomic orbitals that are built on the free atoms' Hartree–Fock orbitals. The frontier levels are that calculation's too, where the lowest empty one is often a diffuse state, and the dipole is about the centre of mass.", "tests": "Of 464 species that were searched again with twice the starts, 13 came out over 14 kJ/mol lower with outer waters, which is 2.5 powers of ten in a constant, and 13 as much higher. The largest fall was 25 kJ/mol. Of 925 searches of outer waters on ions that had several, 1 ended over 25 kJ/mol above their middle one, or the lower of two. Such a stray is left out, but wouldn't be noticed in a complex with a ligand, which nearly always has only one. In 189 reactions with no outer waters, ωB97M-V/def2-QZVPPD was 2.9 kJ/mol from the main method on average (4.2% of their free energies' mean size). In 189 reactions with no outer waters, ωB97M-V by Psi4 was 0.9 kJ/mol from the main method on average (1.3% of their free energies' mean size).", "runs": "The runs below include those on rival forms, whose warnings needn't apply to the forms that are used."}, "results": [{"model": "with 12 outer waters", "equation": "[Ce(H₂O)₉]⁴⁺ + C₁₀H₁₂N₂O₈⁴⁻ ⇌ [Ce(C₁₀H₁₂N₂O₈)(H₂O)₂] + 7 H₂O", "known_error": "Against 553 binding constants that were measured, or follow from measured constants, ωB97M-V's values with 12 outer waters were 2.5 powers of ten off on average (50% of their mean size), with a mean error of +1.8. The other methods' average misses were: PBE0-D3(BJ) 3.3, r²SCAN-D4 2.9, CCSD(T) 2.5 (on 131). Between like-charged cases that differ only in the ion or the ligand, the 2741 changes were off by 67% of their measured mean size, and 92% of the 1754 of a power of ten or more had the right sign. Within one oxidation state, the 2708 changes were off by 67% of their measured mean size, and 92% of the 1736 of a power of ten or more had the right sign. The check of ωB97M-V, whose marks were 2 powers of ten, 50% and 85%, was missed. For the 80 with a ligand that we class, like this one, as binding by three or more donors, the mean error was +6.2, with a standard deviation of 4.0. For the 21 with this ligand, the mean error was +11.7, with a standard deviation of 2.4. Too few have this case's charges or this ion to give an error for those.", "scatter": "Independent searches of one solute's outer waters scatter by about 6 kJ/mol, which here is a standard deviation of about 1.4 in the value.", "log₁₀ K of binding": {"ωB97M-V": 46.0, "PBE0-D3(BJ)": 54.0, "r²SCAN-D4": 50.9}, "agreement": "The 3 methods agree in sign, and span 8.0, or 17% of ωB97M-V's value. They share the structures and the model of the water, whose errors aren't in that spread."}, {"model": "with no outer waters", "equation": "[Ce(H₂O)₉]⁴⁺ + C₁₀H₁₂N₂O₈⁴⁻ ⇌ [Ce(C₁₀H₁₂N₂O₈)(H₂O)₂] + 7 H₂O", "known_error": "Against 553 binding constants that were measured, or follow from measured constants, ωB97M-V's values with no outer waters were 9.3 powers of ten off on average (185% of their mean size), with a mean error of +9.3. The other methods' average misses were: PBE0-D3(BJ) 10.0, r²SCAN-D4 10.1, LC-ωPBE-D3(BJ) 10.4, CCSD(T) 9.1 (on 188). Between like-charged cases that differ only in the ion or the ligand, the 2741 changes were off by 121% of their measured mean size, and 93% of the 1754 of a power of ten or more had the right sign. Within one oxidation state, the 2708 changes were off by 120% of their measured mean size, and 93% of the 1736 of a power of ten or more had the right sign. The check of ωB97M-V, whose marks were 2 powers of ten, 50% and 85%, was missed. For the 80 with a ligand that we class, like this one, as binding by three or more donors, the mean error was +16.8, with a standard deviation of 9.9. For the 21 with this ligand, the mean error was +27.0, with a standard deviation of 9.8. Too few have this case's charges or this ion to give an error for those.", "log₁₀ K of binding": {"ωB97M-V": 72.7, "PBE0-D3(BJ)": 76.7, "r²SCAN-D4": 73.8, "LC-ωPBE-D3(BJ)": 78.7}, "agreement": "The 4 methods agree in sign, and span 6.0, or 8% of ωB97M-V's value. They share the structures and the model of the water, whose errors aren't in that spread.", "in_another_continuum": {"ωB97M-V in C-PCM": 104.3}}], "free_energy's_parts_kJ_per_mol": {"ωB97M-V energy in a vacuum": -5326.6, "ωB97M-V SMD solvation": 5050.5, "B3LYP-D4 nuclear motion, with spin and symmetry": -138.8, "total with no outer waters": -414.8, "ωB97M-V change to the model with outer waters": 152.2, "total with 12 outer waters": -262.6}, "species": [{"species": "[Ce(H₂O)₉]⁴⁺", "spin": "singlet", "coordination_number": 9, "shape": "tricapped trigonal prismatic", "bonds_to_the_centre": [{"donor": "H₂O", "B3LYP-D4_lengths_Å": [2.429, 2.435, 2.435, 2.436, 2.44, 2.449, 2.452, 2.456, 2.459], "ωB97M-V_bond_orders": [0.47, 0.47, 0.47, 0.47, 0.46, 0.46, 0.44, 0.44, 0.44]}], "ωB97M-V_charges_e": {"Ce": 1.57, "H₂O, on average": 0.27}, "most_positive_proton": {"on": "O", "ωB97M-V_charge_e": 0.445, "B3LYP-D4_bond_length_Å": 0.973}, "ωB97M-V_levels_eV": {"highest filled": -12.824, "lowest empty": -3.709}, "ωB97M-V_dipole_D": 1.84, "ωB97M-V_SMD_solvation_energy_kJ_per_mol": -3161.9, "B3LYP-D4_zero_point_energy_kJ_per_mol": 577.0, "symmetry_number": 6, "searched": {"relaxations by the learned potential": 264, "constitutions ranked by DFT": 10, "forms that DFT began to relax": 6}, "other_forms": [{"form": "[Ce(H₂O)₈]⁴⁺", "spin": "singlet", "shape": "square antiprismatic", "donors": {"H₂O": 8}, "free_energy_above_it_with_no_outer_waters_kJ_per_mol": {"ωB97M-V": 5.7, "PBE0-D3(BJ)": -0.1, "r²SCAN-D4": 8.8, "LC-ωPBE-D3(BJ)": -2.1}}], "forms_compared_with_outer_waters": {"about": "Each is from its own search, and as DFT left it. Their free energies are by ωB97M-V and the learned potential's vibrations, and are unsure by about 10 kJ/mol. ", "forms": [{"form": "[Ce(H₂O)₉]⁴⁺", "spin": "singlet", "shape": "tricapped trigonal prismatic", "donors": {"H₂O": 9}, "free_energy_kJ_per_mol": 0}, {"form": "[Ce(H₂O)₈]⁴⁺", "spin": "singlet", "shape": "square antiprismatic", "donors": {"H₂O": 8}, "free_energy_kJ_per_mol": 7}]}, "its_clusters_with_outer_waters": [{"hydrogen_bonds_given_to_the_outer_waters": 18, "hydrogen_bonds_taken_from_them": 1, "ωB97M-V_charge_on_them_e": 1.22, "B3LYP-D4_bonds_to_the_centre_Å": {"H₂O": [2.387, 2.39, 2.406, 2.432, 2.459, 2.478, 2.481, 2.488, 2.496]}, "ωB97M-V_chemical_potential_less_that_with_no_outer_waters_kJ_per_mol": -79.1}, {"hydrogen_bonds_given_to_the_outer_waters": 18, "hydrogen_bonds_taken_from_them": 1, "ωB97M-V_charge_on_them_e": 1.19, "B3LYP-D4_bonds_to_the_centre_Å": {"H₂O": [2.365, 2.428, 2.446, 2.448, 2.453, 2.468, 2.47, 2.48, 2.505]}, "ωB97M-V_chemical_potential_less_that_with_no_outer_waters_kJ_per_mol": -78.7}]}, {"species": "C₁₀H₁₂N₂O₈⁴⁻", "spin": "singlet", "ωB97M-V_most_negative_donor's_charge_e": -0.8, "ωB97M-V_levels_eV": {"highest filled": -7.867, "lowest empty": 1.064}, "ωB97M-V_dipole_D": 9.21, "ωB97M-V_SMD_solvation_energy_kJ_per_mol": -2376.1, "B3LYP-D4_zero_point_energy_kJ_per_mol": 605.6, "symmetry_number": 1, "searched": {"relaxations by the learned potential": 352, "constitutions ranked by DFT": 1, "forms that DFT began to relax": 5}, "its_clusters_with_outer_waters": [{"hydrogen_bonds_given_to_the_outer_waters": 0, "hydrogen_bonds_taken_from_them": 13, "ωB97M-V_charge_on_them_e": -1.1, "ωB97M-V_chemical_potential_less_that_with_no_outer_waters_kJ_per_mol": -44.9}, {"hydrogen_bonds_given_to_the_outer_waters": 0, "hydrogen_bonds_taken_from_them": 13, "ωB97M-V_charge_on_them_e": -1.1, "ωB97M-V_chemical_potential_less_that_with_no_outer_waters_kJ_per_mol": -43.7}, {"hydrogen_bonds_given_to_the_outer_waters": 0, "hydrogen_bonds_taken_from_them": 13, "ωB97M-V_charge_on_them_e": -1.13, "ωB97M-V_chemical_potential_less_that_with_no_outer_waters_kJ_per_mol": -47.0}]}, {"species": "[Ce(C₁₀H₁₂N₂O₈)(H₂O)₂]", "spin": "singlet", "coordination_number": 8, "shape": "distorted dodecahedral", "bonds_to_the_centre": [{"donor": "carboxyl O of C₁₀H₁₂N₂O₈", "B3LYP-D4_lengths_Å": [2.263, 2.265, 2.284, 2.285], "ωB97M-V_bond_orders": [0.7, 0.7, 0.7, 0.7]}, {"donor": "amine N of C₁₀H₁₂N₂O₈", "B3LYP-D4_lengths_Å": [2.682, 2.693], "ωB97M-V_bond_orders": [0.35, 0.35]}, {"donor": "H₂O", "B3LYP-D4_lengths_Å": [2.527, 2.532], "ωB97M-V_bond_orders": [0.35, 0.35]}], "ωB97M-V_charges_e": {"Ce": 1.34, "C₁₀H₁₂N₂O₈": -1.75, "H₂O, on average": 0.2}, "most_positive_proton": {"on": "O", "ωB97M-V_charge_e": 0.435, "B3LYP-D4_bond_length_Å": 0.971}, "ωB97M-V_levels_eV": {"highest filled": -10.11, "lowest empty": -1.743}, "ωB97M-V_dipole_D": 1.39, "ωB97M-V_SMD_solvation_energy_kJ_per_mol": -271.9, "B3LYP-D4_zero_point_energy_kJ_per_mol": 746.5, "symmetry_number": 1.0, "searched": {"relaxations by the learned potential": 720, "constitutions ranked by DFT": 64, "forms that DFT began to relax": 18}, "other_forms": [{"form": "[Ce(C₁₀H₁₂N₂O₈)(H₂O)]", "spin": "singlet", "shape": "pentagonal bipyramidal", "donors": {"carboxyl O of C₁₀H₁₂N₂O₈": 4, "amine N of C₁₀H₁₂N₂O₈": 2, "H₂O": 1}, "free_energy_above_it_with_no_outer_waters_kJ_per_mol": {"ωB97M-V": 15.4, "PBE0-D3(BJ)": 9.0, "r²SCAN-D4": 14.4, "LC-ωPBE-D3(BJ)": 8.5}}, {"form": "[Ce(C₁₀H₁₂N₂O₈)(H₂O)₃]", "spin": "singlet", "shape": "tricapped trigonal prismatic", "donors": {"carboxyl O of C₁₀H₁₂N₂O₈": 4, "amine N of C₁₀H₁₂N₂O₈": 2, "H₂O": 3}, "free_energy_above_it_with_no_outer_waters_kJ_per_mol": {"ωB97M-V": 34.0, "PBE0-D3(BJ)": 40.7, "r²SCAN-D4": 30.8, "LC-ωPBE-D3(BJ)": 42.8}}], "B3LYP-D4_harmonic_wavenumbers_cm⁻¹": "19i 35 47 50 57 58 67 72 87 96 103 113 125 129 141 154 173 187 206 229 232 240 250 262 267 268 280 332 351 353 362 369 383 430 440 444 453 458 487 513 552 560 590 600 629 668 709 711 728 733 848 874 938 938 941 943 973 983 987 998 1012 1038 1082 1119 1127 1133 1188 1237 1266 1277 1281 1312 1316 1322 1326 1328 1337 1358 1370 1372 1374 1388 1418 1425 1426 1437 1449 1470 1475 1560 1560 1654 1657 1658 1671 3036 3044 3053 3053 3056 3057 3112 3113 3118 3118 3126 3140 3741 3744 3821 3825", "B3LYP-D4_atoms_Å": "Ce 0.000 0.000 0.000; O 0.672 2.150 0.224; C 0.469 2.986 1.193; O 0.969 4.110 1.243; C -0.393 2.468 2.335; N -1.276 1.345 1.953; C -1.428 0.407 3.077; C -0.211 -0.499 3.215; O 0.490 -0.655 2.134; O 0.040 -1.066 4.280; C -2.594 1.827 1.474; C -2.522 2.424 0.082; N -2.055 1.448 -0.934; C -1.579 2.135 -2.147; C -0.604 1.272 -2.939; O -0.001 0.349 -2.257; O -0.392 1.491 -4.132; C -3.114 0.475 -1.277; C -3.128 -0.756 -0.381; O -2.008 -1.026 0.212; O -4.137 -1.456 -0.292; H 0.320 2.126 3.100; H -0.968 3.296 2.778; H -2.282 -0.257 2.877; H -1.624 0.926 4.029; H -2.992 2.590 2.165; H -3.296 0.984 1.499; H -1.842 3.285 0.067; H -3.521 2.804 -0.193; H -2.411 2.459 -2.794; H -1.018 3.034 -1.853; H -4.108 0.951 -1.278; H -2.940 0.089 -2.292; O 2.507 -0.222 -0.233; O 0.470 -2.376 -0.739; H 1.155 -2.482 -1.419; H 2.968 0.613 -0.048; H 2.924 -0.882 0.345; H -0.313 -2.838 -1.083", "its_clusters_with_outer_waters": [{"hydrogen_bonds_given_to_the_outer_waters": 4, "hydrogen_bonds_taken_from_them": 7, "ωB97M-V_charge_on_them_e": 0.01, "B3LYP-D4_bonds_to_the_centre_Å": {"carboxyl O of C₁₀H₁₂N₂O₈": [2.267, 2.275, 2.311, 2.319], "amine N of C₁₀H₁₂N₂O₈": [2.703, 2.71], "H₂O": [2.407, 2.448]}, "ωB97M-V_chemical_potential_less_that_with_no_outer_waters_kJ_per_mol": -35.1}], "the_first_cluster's_B3LYP-D4_atoms_Å": "Ce 0.000 0.000 0.000; O 0.627 2.181 0.437; C 0.535 2.762 1.581; O 1.310 3.656 1.957; C -0.539 2.253 2.526; N -1.434 1.233 1.941; C -1.751 0.192 2.934; C -0.608 -0.800 3.092; O 0.289 -0.788 2.162; O -0.581 -1.582 4.051; C -2.667 1.837 1.382; C -2.431 2.523 0.050; N -1.949 1.586 -0.994; C -1.369 2.311 -2.136; C -0.371 1.444 -2.890; O 0.140 0.469 -2.214; O -0.049 1.701 -4.055; C -3.025 0.681 -1.451; C -3.138 -0.598 -0.633; O -2.067 -0.952 0.001; O -4.179 -1.258 -0.642; H 0.002 1.826 3.381; H -1.110 3.112 2.916; H -2.616 -0.389 2.584; H -2.015 0.616 3.917; H -3.080 2.575 2.090; H -3.421 1.047 1.281; H -1.690 3.325 0.156; H -3.374 2.995 -0.275; H -2.139 2.694 -2.826; H -0.798 3.175 -1.764; H -3.998 1.198 -1.477; H -2.808 0.348 -2.477; O 2.446 0.018 0.101; O 0.580 -2.153 -0.906; H 1.214 -2.191 -1.684; H 2.877 0.751 0.608; H 2.914 -0.832 0.350; H 0.878 -2.830 -0.246; O 4.771 -1.962 -1.805; H 5.502 -2.568 -2.000; H 4.544 -2.108 -0.857; O 2.292 3.283 -1.604; H 1.752 2.878 -0.895; H 2.879 2.570 -1.905; O 3.700 -2.249 0.716; H 3.889 -2.172 1.687; H 2.994 -2.935 0.675; O 1.517 -3.936 0.902; H 1.387 -3.847 1.881; H 1.506 -4.885 0.707; O 1.358 -3.480 3.586; H 0.652 -2.821 3.809; H 1.234 -4.221 4.198; O 2.243 -2.281 -2.979; H 3.157 -2.222 -2.618; H 2.157 -1.486 -3.555; O 3.622 2.044 1.497; H 3.032 2.825 1.548; H 4.501 2.374 1.258; O 3.804 -2.081 3.446; H 2.996 -2.627 3.575; H 3.476 -1.158 3.552; O 3.816 0.688 -2.233; H 3.230 0.462 -1.475; H 4.415 -0.084 -2.261; O 2.630 0.448 3.528; H 3.110 0.975 2.852; H 1.842 0.120 3.054; O 2.079 3.027 4.688; H 2.229 2.092 4.436; H 1.799 3.433 3.846; O 2.298 0.113 -4.488; H 1.468 0.633 -4.412; H 2.846 0.423 -3.729"}], "run_times": ["a search by a learned potential (OrbMol-v2, with a cheap continuum), with single points by B3LYP-D4 in C-PCM water in PySCF, 2 runs (3 to 31 atoms): 18 to 509 s each on 8 vCPUs (AMD EPYC).", "relaxation of the likeliest forms by B3LYP-D4 in C-PCM water, in PySCF, 4 runs (31 to 42 atoms): 745 to 5,427 s each on 16 vCPUs (AMD EPYC, Intel Xeon).", "a search by a learned potential (OrbMol-v2, with a cheap continuum), with single points and forces by B3LYP-D4 in C-PCM water in PySCF (31 atoms): 611 s on 8 vCPUs (AMD EPYC).", "relaxation of the likeliest forms by B3LYP-D4 in C-PCM water, in PySCF (3 atoms): 17 s on 4 vCPUs (AMD EPYC).", "vibrations by B3LYP-D4 in C-PCM water, in PySCF (3 atoms): 5 s on 4 vCPUs (AMD EPYC).", "def2-TZVPD single points in PySCF, in four functionals in SMD water, and in ωB97M-V also in C-PCM and a vacuum, 2 runs (3 to 25 atoms): 11 to 1,342 s each on 4 vCPUs (AMD EPYC).", "def2-TZVPD single points in PySCF, in four functionals in SMD water, and in ωB97M-V also in C-PCM and a vacuum, 7 runs (28 to 32 atoms): 669 to 1,642 s each on 8 vCPUs (AMD EPYC).", "vibrations by B3LYP-D4 in C-PCM water, in PySCF, 2 runs (25 to 28 atoms): 1,240 to 1,379 s each on 16 vCPUs (AMD EPYC).", "a search of outer waters by a learned potential (OrbMol-v2, with a cheap continuum), 8 runs (61 to 75 atoms): 837 to 1,985 s each on 32 vCPUs (AMD EPYC, Intel Xeon).", "relaxation with outer waters by B3LYP-D4 in C-PCM water, in PySCF, 12 runs (61 to 75 atoms): 1,048 to 5,719 s each on 32 vCPUs (AMD EPYC, Intel Xeon).", "a search of outer waters by a learned potential (OrbMol-v2, with a cheap continuum), with a closed-shell stand-in for the centre, 5 runs (61 to 75 atoms): 1,114 to 2,811 s each on 32 vCPUs (AMD EPYC, Intel Xeon).", "relaxation with outer waters in PySCF, with no result as it ran out of memory: 476 s on 16 vCPUs (AMD EPYC).", "relaxation with outer waters by B3LYP-D4 in C-PCM water, in PySCF (64 atoms): 1,196 s on 60 vCPUs (AMD EPYC).", "def2-TZVPD single points in PySCF, in three functionals in SMD water, 4 runs (61 to 64 atoms): 1,288 to 2,083 s each on 32 vCPUs (AMD EPYC, Intel Xeon).", "vibrations with outer waters by B3LYP-D4 in C-PCM water, in PySCF, 30 runs (64 to 75 atoms): 2,140 to 8,635 s each on 32 vCPUs (AMD EPYC, Intel Xeon).", "a search by a learned potential (OrbMol-v2, with a cheap continuum), with single points by B3LYP-D4 in C-PCM water in PySCF (32 atoms): 749 s on 16 vCPUs (AMD EPYC).", "vibrations by B3LYP-D4 in C-PCM water, in PySCF, 9 runs (32 to 42 atoms): 958 to 5,840 s each on 32 vCPUs (AMD EPYC, Intel Xeon).", "def2-TZVPD single points in PySCF, in three functionals in SMD water, 4 runs (68 to 75 atoms): 1,332 to 2,870 s each on 60 vCPUs (Intel Xeon).", "a search by a learned potential, with no result as it ran out of memory, 2 runs: 2,186 to 4,498 s each on 16 vCPUs (AMD EPYC, Intel Xeon).", "a search by a learned potential (OrbMol-v2, with a cheap continuum), with single points and forces by B3LYP-D4 in C-PCM water in PySCF (54 atoms): 3,334 s on 32 vCPUs (Intel Xeon).", "relaxation of the likeliest forms by B3LYP-D4 in C-PCM water, in PySCF (45 atoms): 4,942 s on 32 vCPUs (Intel Xeon).", "a search by a learned potential (OrbMol-v2, with a cheap continuum and a closed-shell stand-in for the centre), with single points and forces by B3LYP-D4 in C-PCM water in PySCF (54 atoms): 4,606 s on 32 vCPUs (Intel Xeon).", "def2-TZVPD single points in PySCF, in four functionals in SMD water, and in ωB97M-V also in C-PCM and a vacuum, 4 runs (36 to 39 atoms): 1,692 to 2,928 s each on 16 vCPUs (AMD EPYC).", "def2-TZVPD single points in PySCF, in four functionals in SMD water, and in ωB97M-V also in C-PCM and a vacuum (42 atoms): 2,341 s on 32 vCPUs (AMD EPYC).", "a search for forms with more bound waters by a learned potential (OrbMol-v2, with a cheap continuum), with single points by B3LYP-D4 in C-PCM water in PySCF (42 atoms): 253 s on 16 vCPUs (AMD EPYC).", "vibrations with outer waters in PySCF, with no result as it passed its time limit: 10,804 s on 32 vCPUs (AMD EPYC).", "vibrations with outer waters by B3LYP-D4 in C-PCM water, in PySCF (75 atoms): 4,238 s on 60 vCPUs (AMD EPYC)."]}